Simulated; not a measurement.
{"formula": "LaEu3V4O16", "space_group": "C222", "property": "Bader charges", "method": {"name": "r²SCAN, with Bader's analysis of the density", "program": "our DFT code", "known_error": "In our tests on over 100 crystals, our DFT code's and VASP's mean charges of an element differed by 0.01 e in the median, and by about 0.3 e at most, in perchlorates, where our DFT code's match a calculation with all the electrons."}, "notes": ["A Bader charge is not an oxidation state: in a salt it's usually smaller, and in an alloy it also counts how the atoms share the space.", "Our own script averages the atoms' charges, and gives any maximum of the density on a bond between two like atoms of a non-metal or metalloid to those atoms.", "The remaining notes are on the crystal's structure and ground state.", "r²SCAN puts Eu's filled 4f levels too high, which narrows the gap of a compound of divalent Eu or closes it, and its volume can be 5% too small. It also binds trivalent Eu too weakly, by about 0.6 eV for each Eu atom beyond its usual error, in our test against measurement.", "Beside the open 4f shell of trivalent Ce, Eu or Yb, the gap in r²SCAN usually opens at the 4f levels, and was 4 to 8 times too narrow in our tests on five oxides.", "r²SCAN can choose the wrong magnetic order, or give one to a crystal that really has none."], "caution": "The crystal's structure or ground state is in some doubt; see the notes after the results.", "values": {"mean_charges_e": {"La": 2.25, "Eu": 2.21, "V": 2.26, "O": -1.12}, "mean_basin_volumes_Å3": {"La": 17.4, "Eu": 14.6, "V": 7.5, "O": 15.7}}, "structure": {"cell": {"a": 6.409, "b": 10.3, "c": 10.356}, "sites": [["La", "2a", 0, 0, 0], ["Eu", "2c", 0.5, 0, 0.5], ["Eu", "4k", 0.25, 0.25, 0.2532], ["V", "2b", 0, 0.5, 0], ["V", "2d", 0, 0, 0.5], ["V", "4k", 0.25, 0.25, 0.7429], ["O", "8l", 0.0788, 0.1608, 0.8325], ["O", "8l", 0.078, 0.3412, 0.655], ["O", "8l", 0.1664, 0.408, 0.091], ["O", "8l", 0.1702, 0.0901, 0.4096]], "relaxed_in": "r²SCAN", "starting_structure": "a guess, made by putting other elements into another crystal's structure, and relaxing or resizing it with learned potentials"}, "ground_state": {"method": "r²SCAN", "program": "our DFT code", "energy_above_hull_meV_per_atom": 4, "magnetic_order": "ferromagnetic", "kind_of_order_is_decided_in_this_method": false}, "notes_on_the_results": {"notes": ["The remaining notes are on the crystal's structure and ground state.", "Its Eu has a moment of about 6 μB, which marks it as trivalent, or nearly so. The real trivalent ion has no moment in its ground state, since its orbital moment, which is left out here, cancels its spin. r²SCAN also puts its one empty majority-spin 4f level at or just above the Fermi level, which closes any real gap or makes it far too narrow.", "The magnetic order is undecided, since the lowest states are too close to rank with confidence."]}, "run_times": {"this_property": ["Our DFT code, r²SCAN single point with Bader charges (24 atoms, 120 k-points, spin-polarised): 3.6 min on 16 vCPUs (Intel Xeon)."]}}